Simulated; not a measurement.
{"formula": "Cs2BaAs2O6", "space_group": "C2/m", "property": "effective masses", "method": {"name": "r²SCAN without spin–orbit coupling or phonons, as the bare bands' conductivity masses, averaged over each edge's carriers at 300 K", "program": "The DFT code and BoltzTraP2 26.3.1", "known_error": "In our tests against HSE06 with spin–orbit coupling, r²SCAN's mean masses were 8% off for the electrons of 12 semiconductors and 13% off for the holes of nine, which were mostly too light."}, "notes": ["A carrier's mass is the harmonic mean over directions.", "The distance to the next band is the least at one k-point, among the states within 0.1 eV of the edge.", "Coordinates of k are in the reciprocal axes of the conventional cell.", "The remaining notes are on the crystal's structure and ground state.", "The gap in r²SCAN is typically 20 to 30% too narrow, by our tests."], "values": {"electron_mass_mₑ": 0.92, "electron_masses_by_direction_mₑ": {"at 9° from the normal to the ab plane": 0.71, "along b": 0.96, "at 9° from a": 1.2}, "electron_density_of_states_mass_mₑ": 1.0, "effective_density_of_conduction_states_at_300_K_per_cm3": 2.6e+19, "conduction_bottom_at": "zone-boundary point k = (1, 0, −0.5)", "distance_to_the_next_conduction_band_eV": 0.96, "hole_mass_mₑ": 1.8, "hole_masses_by_direction_mₑ": {"at 3° from c": 1.1, "along b": 1.7, "at 3° from the normal to the bc plane": 6.0}, "hole_density_of_states_mass_mₑ": 4.1, "effective_density_of_valence_states_at_300_K_per_cm3": 2.1e+20, "valence_top_at": "zone-boundary point k = (0, 0, 0.5)", "distance_to_the_next_valence_band_eV": 0.66}, "structure": {"cell": {"a": 11.315, "b": 6.464, "c": 7.577, "beta": 123}, "sites": [["Cs", "4i", 0.2175, 0, 0.6978], ["Ba", "2a", 0, 0, 0], ["As", "4i", 0.4539, 0, 0.3119], ["O", "4i", 0.2765, 0, 0.1809], ["O", "8j", 0.0161, 0.2835, 0.2646]], "relaxed_in": "r²SCAN", "starting_structure": "a calculated one from the Alexandria database"}, "ground_state": {"method": "r²SCAN", "program": "dft", "energy_above_hull_meV_per_atom": 41, "magnetic_order": "none"}, "notes_on_the_results": {"notes": ["The valence band comes within 0.02 eV of its top at the zone-boundary point k = (1, 0, −0.5) too."]}, "run_times": {"this_property": ["r²SCAN single point with band energies, 5 runs (11 atoms, 45 k-points): from 11 s (bands at 274 k-points) to 16 s (bands at 320 k-points) on 16 vCPUs (Intel Xeon), summing to 63 s.", "BoltzTraP2, band interpolation and Boltzmann transport (11 atoms, 2 bands, 593 irreducible k-points): 8 s on 4 vCPUs (AMD EPYC).", "Together these used 17 vCPU-minutes."]}}